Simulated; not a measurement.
{"formula": "Rb3FeO3", "space_group": "C2/m", "property": "Bader charges", "method": {"name": "r²SCAN+U (U = 2.5 eV on Fe), with Bader's analysis of the density", "program": "our DFT code", "known_error": "In our tests on over 100 crystals, our DFT code's and VASP's mean charges of an element differed by 0.01 e in the median, and by about 0.3 e at most, in perchlorates, where our DFT code's match a calculation with all the electrons."}, "notes": ["A Bader charge is not an oxidation state: in a salt it's usually smaller, and in an alloy it also counts how the atoms share the space.", "Our own script averages the atoms' charges, and gives any maximum of the density on a bond between two like atoms of a non-metal or metalloid to those atoms.", "The remaining notes are on the crystal's structure and ground state.", "In our tests on oxides, the gap in r²SCAN with a U missed measured ones by 0.5 eV on average, and was about as often too wide as too narrow.", "r²SCAN+U can choose the wrong magnetic order, or give one to a crystal that really has none."], "structure": {"cell": {"a": 7.442, "b": 11.499, "c": 6.794, "beta": 103.62}, "sites": [["Rb", "4g", 0, 0.1899, 0], ["Rb", "4h", 0, 0.2632, 0.5], ["Rb", "4i", 0.3725, 0, 0.1524], ["Fe", "4i", 0.1643, 0, 0.6449], ["O", "4i", 0.0965, 0, 0.3481], ["O", "8j", 0.2144, 0.3672, 0.2351]], "relaxed_in": "r²SCAN+U (U = 2.5 eV on Fe)", "starting_structure": "a calculated one from the Materials Project"}, "values": {"mean_charges_e": {"Rb": 0.82, "Fe": 1.66, "O": -1.37}, "mean_basin_volumes_Å3": {"Rb": 25.3, "Fe": 10.4, "O": 18.3}}, "ground_state": {"method": "r²SCAN+U", "program": "our DFT code", "energy_above_hull_meV_per_atom": 0, "magnetic_order": "antiferromagnetic"}, "run_times": {"this_property": ["Our DFT code, r²SCAN+U single point with Bader charges (14 atoms, 150 k-points, spin-polarised): 32 s on 16 vCPUs (AMD EPYC)."]}}